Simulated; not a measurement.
{"formula": "Zr3V3C", "space_group": "Fd-3m", "property": "a calculation that gave no result", "of": {"calculation": "a slab", "settings": {"faces": 3, "most_electrons": 2100, "hybrid_electrons": 1200, "states": true, "thickness": 12, "hybrid": false}, "face": "(1 1 0)", "cut": "2 of 2"}, "method": {"name": "a slab, for the crystal as relaxed in r²SCAN", "program": "dft"}, "notes": ["The remaining notes are on the crystal's structure and ground state.", "r²SCAN can give a metal moments that are too large, or that the real one lacks, and can choose the wrong order."], "caution": "The crystal's structure or ground state is in some doubt; see the notes after the results.", "structure": {"origin_choice": 2, "cell": {"a": 12.302}, "sites": [["Zr", "48f", 0.4359, 0.125, 0.125], ["V", "16c", 0, 0, 0], ["V", "32e", 0.2012, 0.2012, 0.2012], ["C", "16d", 0.5, 0.5, 0.5]], "relaxed_in": "r²SCAN", "starting_structure": "a calculated one from the Materials Project"}, "ground_state": {"method": "r²SCAN", "program": "dft", "energy_above_hull_meV_per_atom": 87, "magnetic_order": "antiferromagnetic"}, "notes_on_the_results": {"notes": ["The slab of (1 1 0) gave no values. A run needed more time or memory than it was given.", "The remaining notes are on the crystal's structure and ground state.", "In its magnetic order, a distortion strains the crystal by up to 0.7% and shifts atoms by up to 0.01 Å, which is averaged out in the structure that is given."]}, "run_times": {"this_calculation": ["The learned potential PET-OMat, first guess at the structure, which DFT may not use (28 atoms): 14 s on 4 vCPUs (AMD EPYC).", "The learned potential PET-OMat, screening and relaxations of candidate slabs, 4 runs: from 47 s (at most 96 atoms, 1 face) to 2.1 min (at most 96 atoms, 4 faces) on 16 vCPUs, summing to 5.6 min.", "r²SCAN relaxation in a fixed cell, with its SCF unconverged, 2 runs (56 atoms, 25 k-points, spin-polarised, cell with vacuum): 36 to 95 min each on 16 vCPUs (AMD EPYC).", "r²SCAN relaxation in a fixed cell, unfinished (56 atoms, 25 k-points, spin-polarised, cell with vacuum): 5.0 h on 32 vCPUs (AMD EPYC).", "r²SCAN relaxation in a fixed cell, unfinished, 3 runs (spin-polarised, cell with vacuum): from 6.7 h (56 atoms, 25 k-points) to 8.3 h (84 atoms, 15 k-points) on 16 vCPUs (AMD EPYC), summing to 23 h.", "r²SCAN relaxation in a fixed cell, out of memory (56 atoms, 25 k-points, spin-polarised, cell with vacuum): 5 s on 32 vCPUs (AMD EPYC).", "Together these used 568 vCPU-hours."]}}